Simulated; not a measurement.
{"formula": "SrCoSbO5", "space_group": "C2/c", "property": "lattice thermal conductivity", "of": {"temperature_K": 300}, "method": {"name": "harmonic phonons by finite displacements in r²SCAN+U", "program": "Our DFT code for the forces and phonopy 4.13 for the interpolation, with our own scripts for the force constants and sums", "known_error": "In our tests of r²SCAN, 11 of 136 crystals with a measured structure had an imaginary mode, and in 7 crystals whose lowest mode was at 20i to 73i cm⁻¹, VASP's lay within 9 cm⁻¹ of it."}, "notes": ["Wavevectors q are in the reciprocal axes of the conventional cell.", "The values leave out spin–orbit coupling.", "The remaining notes are on the crystal's structure and ground state.", "In our tests on oxides, the gap in r²SCAN with a U missed measured ones by 0.5 eV on average, and was about as often too wide as too narrow.", "r²SCAN+U can choose the wrong magnetic order, or give one to a crystal that really has none."], "structure": {"cell": {"a": 6.695, "b": 9.399, "c": 7.34, "beta": 111.77}, "sites": [["Sr", "4e", 0, 0.334, 0.25], ["Co", "4e", 0, 0.6823, 0.25], ["Sb", "4a", 0, 0, 0], ["O", "4e", 0, 0.0721, 0.25], ["O", "8f", 0.0955, 0.1951, 0.5988], ["O", "8f", 0.1908, 0.4426, 0.9256]], "relaxed_in": "r²SCAN+U (U = 2.3 eV on Co)", "starting_structure": "a calculated one from the Alexandria database"}, "values": {"conductivity_W_per_m_K": null}, "ground_state": {"method": "r²SCAN+U", "program": "our DFT code", "energy_above_hull_meV_per_atom": 57, "magnetic_order": "antiferromagnetic"}, "notes_on_the_results": {"notes": ["No conductivity was calculated, since the Boltzmann equation needs every phonon to be real.", "There are imaginary modes at 1 of the 7 wavevectors that were calculated. The lowest calculated mode is 10i cm⁻¹ at q = (0, 1/2, 0). It has 66% of its kinetic energy on Sr, 13% on O and 12% on Sb, and moves the atoms mostly along c. Sr moves furthest. So the crystal would probably distort at 0 K, unless zero-point motion prevents it. Heat can make such a structure stable, which harmonic phonons can't show."]}, "run_times": {"this_property": ["Our DFT code, r²SCAN+U single point, 137 runs (spin-polarised): from 22 s (32 atoms, 64 k-points) to 2.3 min (64 atoms, 30 k-points) on 16 vCPUs (AMD EPYC), summing to 2.7 h.", "Our DFT code, PBEsol+U single point, 2 runs (32 atoms, 24 k-points, spin-polarised): 23 to 26 s each on 4 vCPUs (AMD EPYC).", "Our DFT code, PBEsol+U single point (32 atoms, 90 k-points, spin-polarised): 25 s on 16 vCPUs (AMD EPYC).", "Our DFT code, PBEsol+U search for the lowest filling of the orbitals (32 atoms, 8 k-points, spin-polarised, light settings): 96 s on 4 vCPUs (AMD EPYC).", "Our DFT code, PBEsol+U relaxation (32 atoms, 24 k-points, spin-polarised, 5 steps): 15 s on 16 vCPUs (AMD EPYC).", "Our DFT code, PBEsol+U single point with band energies, 2 runs (32 atoms, 90 k-points, spin-polarised): 26 s (bands at 10 k-points) and 53 s (bands at 70 k-points) on 16 vCPUs (AMD EPYC).", "Our DFT code, PBEsol+U DFPT permittivity and Born charges with their ground state (32 atoms, 60 k-points, further k-points of its own for the field's response, spin-polarised): 3.2 min on 16 vCPUs (AMD EPYC).", "phonopy, phonon spectrum and thermal properties from given force constants (16 atoms): 6 s on 4 vCPUs (AMD EPYC).", "phonopy, phonon density of states from given force constants (16 atoms): 2 s on 4 vCPUs (AMD EPYC).", "Together these used 44 vCPU-hours."]}}